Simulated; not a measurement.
{"formula": "Sr6AuN", "space_group": "C2/m", "property": "Mössbauer parameters", "of": {"nucleus": "197Au"}, "method": {"name": "r²SCAN+rVV10", "program": "dft", "known_error": "Those of linear gold(I) were 11 to 38% too small, and those of square-planar gold(III) up to 1.9 mm/s off, most of all where the measured one is near zero. These runs use the DFT code's usual PAW data, as the ground state did."}, "notes": ["The hyperfine field rests on the calculated magnetic order, leaves out its orbital and dipolar parts, which can be as large, and isn't given as a value. It has hardly been tested at this nucleus, and may be several times off.", "Spin–orbit coupling is left out, which can move the gradients at and beside Au. In our tests it moved some heavy elements' by next to nothing, and Bi's in Bi₂Se₃ by over half.", "The gradients are those of the magnetic state, whose order, uneven filling of the orbitals or slight distortion can give a site a gradient or an asymmetry that the structure's symmetry forbids.", "Where the asymmetry is near 1, the signs and Vzz's axis say little.", "The line was fitted to shifts from −1.47 to +2.45 mm/s, so one outside that range may be further off."], "caution": "The crystal's structure or ground state is in some doubt; see the notes after the results.", "values": {"sites": {"Au": {"isomer_shift_mm_per_s": null, "quadrupole_splitting_mm_per_s": 1.18, "Vzz_1e21_V_per_m2": 9.69, "asymmetry": 0.98, "contact_hyperfine_field_T": null}}}, "structure": {"cell": {"a": 7.333, "b": 12.471, "c": 7.11, "beta": 106.8}, "sites": [["Sr", "4i", 0.2569, 0, 0.7091], ["Sr", "8j", 0.2016, 0.3504, 0.7348], ["Au", "2a", 0, 0, 0], ["N", "2d", 0, 0.5, 0.5]], "relaxed_in": "r²SCAN+rVV10", "starting_structure": "a calculated one from the Alexandria database"}, "ground_state": {"method": "r²SCAN+rVV10", "program": "dft", "energy_above_hull_meV_per_atom": 60, "magnetic_order": "ferromagnetic", "kind_of_order_is_decided_in_this_method": false}, "notes_on_the_results": {"notes": ["The parameters are for atoms at rest. Velocities are for the γ ray of 77.3 keV. The splitting has the sign of eQVzz, for the ground level's tabulated quadrupole moment Q of +547 mb (Stone, IAEA, INDC(NDS)-0833, 2021).", "At Au the isomer shift comes out as +8.39 mm/s.", "At Au the asymmetry is so near 1 that the quadrupole splitting and Vzz have no sign.", "At Au the calculation gives a contact hyperfine field of +59.6 T, counted as positive along the crystal's net spin moment.", "The isomer shift is against a source in Pt, from the density at the nucleus by a straight line that is fitted to the measured shifts of 12 sites. It misses those by nearly a fifth of their range, so the shift isn't given as a value.", "The remaining notes are on the crystal's structure and ground state.", "The magnetic order is undecided, since no order with opposed spins was tried. DFT often gives a metal weak moments that the real one lacks, so this one's may not be real."]}, "run_times": {"this_property": ["r²SCAN+rVV10 single point with electric field gradients (8 atoms, 1,452 k-points, spin-polarised): 4.8 min on 16 vCPUs (Intel Xeon).", "r²SCAN+rVV10 single point with electric field gradients on a coarser k-mesh as a check (8 atoms, 600 k-points, spin-polarised): 2.6 min on 16 vCPUs (Intel Xeon).", "Together these used 2.0 vCPU-hours."]}}